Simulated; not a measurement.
{"formula": "RbCu2Br3", "space_group": "Cmcm", "property": "Seebeck coefficient against doping and temperature", "of": {"carriers": "holes"}, "method": {"name": "Boltzmann equation at a constant relaxation time, on r²SCAN's bands with spin–orbit coupling and without rVV10", "program": "The DFT code and BoltzTraP2 26.3.1", "known_error": "In our only tests with gaps over 1 eV in r²SCAN, on three oxides and TiCoSb, whose gaps reach 2.2 eV, it fell short of all 14 measured coefficients, typically by a third."}, "notes": ["BoltzTraP2 interpolated the bands from 85 k-points that symmetry leaves distinct, and misses further points near the edges by about 1 meV.", "Each mass is that of one parabolic band with as many holes and the same conductivity or Seebeck coefficient.", "The values without an axis are for grains of all orientations side by side.", "While one sign of carrier conducts, the coefficient depends on how the relaxation time changes with energy, and not on its length. The second set of values has scattering in proportion to the density of states, which in doped crystals missed measurements by more, nearly always falling short, and sometimes had the wrong sign.", "Doping only moves the Fermi level in the static crystal's bands, which is crude at 10²¹ per cm³. Phonon drag and polarons are left out, and whether the crystal can be so doped or so heated isn't calculated.", "The remaining notes are on the crystal's structure and ground state.", "r²SCAN binds monovalent Cu in halides too weakly against divalent Cu and the metal, by 0.3 to 0.5 eV for each Cu atom in our tests against measurement. So it makes the real CuCl, CuBr and CuI unstable, and halides with less Cu too stable.", "r²SCAN+rVV10 puts Cu's and Ag's filled d levels too high, so such a compound's gap is typically 1 to 2 eV too narrow, and can close."], "caution": "Some of these results are doubtful; see the notes after them.", "structure": {"cell": {"a": 10.051, "b": 12.448, "c": 5.197}, "sites": [["Rb", "4c", 0, 0.1964, 0.25], ["Cu", "8e", 0.3294, 0, 0], ["Br", "4c", 0, 0.6115, 0.25], ["Br", "8g", 0.2089, 0.8691, 0.25]], "relaxed_in": "r²SCAN+rVV10", "starting_structure": "a calculated one from the Materials Project"}, "values": {"net_doping_per_cm3": [1e+18, 1e+19, 1e+20, 1e+21], "seebeck_coefficient_microvolt_per_K": {"300 K": [768, 569, 372, 182], "600 K": [833, 634, 436, 239], "900 K": [876, 677, 479, 282]}, "seebeck_coefficient_with_scattering_by_density_of_states_microvolt_per_K": {"300 K": [692, 494, 299, 132], "600 K": [793, 594, 397, 204], "900 K": [846, 648, 450, 255]}, "seebeck_coefficient_by_axis_microvolt_per_K": {"a": {"300 K": [756, 558, 361, 172], "600 K": [836, 637, 439, 244], "900 K": [887, 688, 490, 294]}, "b": {"300 K": [790, 592, 394, 195], "600 K": [847, 649, 450, 253], "900 K": [891, 693, 494, 298]}, "c": {"300 K": [762, 563, 367, 179], "600 K": [824, 626, 427, 229], "900 K": [862, 663, 465, 267]}}, "conductivity_over_relaxation_time_1e18_per_ohm_m_s": {"300 K": [0.002, 0.019, 0.19, 1.7], "600 K": [0.0012, 0.012, 0.12, 1.2], "900 K": [0.00098, 0.0098, 0.097, 0.94]}, "conductivity_over_relaxation_time_by_axis_1e18_per_ohm_m_s": {"a": {"300 K": [0.0012, 0.012, 0.12, 1.0], "600 K": [0.00076, 0.0076, 0.076, 0.71], "900 K": [0.00062, 0.0062, 0.062, 0.6]}, "b": {"300 K": [0.0014, 0.014, 0.14, 1.3], "600 K": [0.001, 0.01, 0.1, 0.98], "900 K": [0.00087, 0.0087, 0.087, 0.85]}, "c": {"300 K": [0.0032, 0.032, 0.31, 2.6], "600 K": [0.0019, 0.019, 0.19, 1.8], "900 K": [0.0014, 0.014, 0.14, 1.4]}}, "fermi_level_below_the_valence_band_top_eV": {"300 K": [-0.17, -0.11, -0.05, 0.01], "600 K": [-0.41, -0.29, -0.17, -0.04], "900 K": [-0.65, -0.47, -0.29, -0.11]}, "conductivity_mass_in_electron_masses": {"300 K": [14, 14, 15, 17], "600 K": [23, 23, 23, 24], "900 K": [29, 29, 29, 30]}, "seebeck_mass_in_electron_masses": {"300 K": [8.3, 8.4, 8.4, 8.2], "600 K": [6.9, 6.9, 6.9, 6.7], "900 K": [6.4, 6.4, 6.4, 6.3]}, "highest_power_factor_over_relaxation_time_1e10_W_per_m_K2_s": {"300 K": 5.5, "600 K": 6.6, "900 K": 7.5}, "doping_at_that_power_factor_per_cm3": {"300 K": 1e+21, "600 K": 1e+21, "900 K": 1e+21}, "seebeck_coefficient_at_that_power_factor_microvolt_per_K": {"300 K": 185, "600 K": 239, "900 K": 282}, "gap_of_these_bands_eV": 2.17}, "ground_state": {"method": "r²SCAN+rVV10", "program": "dft", "energy_above_hull_meV_per_atom": 5, "magnetic_order": "none"}, "notes_on_the_results": {"notes": ["The holes are so heavy that they may hop rather than move in bands, which the calculation assumes.", "The bands have a gap of 2.17 eV, against a gap of 2.19 eV without spin–orbit coupling.", "Within 0.3 eV of their top, the valence bands have maxima at Γ (one valley), at the zone-boundary point k = (0, 1, 0.5) (one valley, 0.06 eV lower), at the zone-boundary point k = (0, 1, 0) (one valley, 0.10 eV lower), at Γ (one valley, 0.14 eV lower) and further off at other points. Here k is in the reciprocal axes of the conventional cell. Valleys with a barrier of under 15 meV between them count as one.", "The highest power factor is sought among the dopings of 10¹⁷ to 10²¹ per cm³ that give the coefficient the carriers' own sign, and leave the Fermi level within 0.5 eV of the gap. At 600 and 900 K it is still rising at one of those limits."]}, "run_times": {"this_property": ["r²SCAN single point (12 atoms, 32 k-points): 9 s on 4 vCPUs (Intel Xeon Platinum 8488C).", "r²SCAN single point (12 atoms, 120 k-points): 15 s on 16 vCPUs (Intel Xeon).", "r²SCAN single point with band energies, 2 runs (12 atoms, 32 k-points): 7 s (bands at 5 k-points) and 20 s (bands at 58 k-points) on 4 vCPUs (Intel Xeon).", "r²SCAN+SOC single point with band energies, 3 runs (12 atoms, 32 k-points): from 14 s (bands at 27 k-points) to 22 s (bands at 52 k-points) on 16 vCPUs (AMD EPYC), summing to 53 s.", "BoltzTraP2, band interpolation and Boltzmann transport (12 atoms, 18 bands, 85 irreducible k-points): 5 s on 4 vCPUs (Intel Xeon).", "BoltzTraP2, band interpolation and search for valleys (12 atoms, 18 bands, 85 irreducible k-points): 2 s on 4 vCPUs (Intel Xeon).", "Together these used 21 vCPU-minutes."]}}